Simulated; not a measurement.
{"formula": "Zn2SnSb3", "space_group": "Cc", "property": "electric field gradients and quadrupole couplings", "method": {"name": "r²SCAN+rVV10", "program": "dft", "known_error": "In our tests on 74 crystals, 83 quadrupole couplings of various elements lay typically 10% from the measured ones, and within 25% four times in five, though small ones can be far off."}, "notes": ["The gradients are for atoms at rest. Vzz is the tensor's principal value of largest size. A coupling is the size of eQVzz/h, for the isotope's tabulated quadrupole moment Q (Stone, IAEA, INDC(NDS)-0833, 2021). A site's number counts its element's sites in the structure's order.", "Spin–orbit coupling is left out, which can move the gradients at and beside Sn and Sb. In our tests it moved some heavy elements' by next to nothing, and Bi's in Bi₂Se₃ by over half."], "caution": "Some of these results are doubtful; see the notes after them.", "values": {"sites": {"Zn1": {"Vzz_1e21_V_per_m2": 0.86, "asymmetry": 0.54, "isotope": "67Zn", "quadrupole_coupling_size_MHz": 2.53, "highest_NQR_line_MHz": 0.723}, "Zn2": {"Vzz_1e21_V_per_m2": -0.68, "asymmetry": 0.67, "isotope": "67Zn", "quadrupole_coupling_size_MHz": 2.01, "highest_NQR_line_MHz": 0.562}, "Sn": {"Vzz_1e21_V_per_m2": -3.02, "asymmetry": 0.95}, "Sb1": {"Vzz_1e21_V_per_m2": -20.5, "asymmetry": 0.59, "Vzz_axis": "at 32° to its shortest bond (to Zn)", "isotope": "121Sb", "quadrupole_coupling_size_MHz": 270, "highest_NQR_line_MHz": 76.3}, "Sb2": {"Vzz_1e21_V_per_m2": 19.4, "asymmetry": 0.16, "Vzz_axis": "towards a neighbouring Sn", "isotope": "121Sb", "quadrupole_coupling_size_MHz": 255, "highest_NQR_line_MHz": 76.2}, "Sb3": {"Vzz_1e21_V_per_m2": 20.4, "asymmetry": 0.04, "Vzz_axis": "towards a neighbouring Sn", "isotope": "121Sb", "quadrupole_coupling_size_MHz": 268, "highest_NQR_line_MHz": 80.2}}}, "structure": {"cell": {"a": 7.597, "b": 13.102, "c": 7.553, "beta": 109.27}, "sites": [["Zn", "4a", 0, 0.0818, 0], ["Zn", "4a", 0.0128, 0.2482, 0.501], ["Sn", "4a", 0.0131, 0.4129, 0.0094], ["Sb", "4a", 0.3669, 0.0931, 0.1136], ["Sb", "4a", 0.3751, 0.2613, 0.6353], ["Sb", "4a", 0.4042, 0.4156, 0.1346]], "relaxed_in": "r²SCAN+rVV10", "starting_structure": "a calculated one from the Alexandria database"}, "ground_state": {"method": "r²SCAN+rVV10", "program": "dft", "energy_above_hull_meV_per_atom": 44, "magnetic_order": "none"}, "notes_on_the_results": {"notes": ["By Löwdin's projections, Sb1's p orbital along the axis of Vzz holds 1.47 electrons, and the two across it 1.13 each on average; Sb2's p orbital along the axis of Vzz holds 1.10 electrons, and the two across it 1.43 each on average; Sb3's p orbital along the axis of Vzz holds 1.10 electrons, and the two across it 1.44 each on average. These counts move charge from anions to cations, so they compare only between sites with like neighbours, and to about 0.03 electron. In our tests such counts followed large changes of a gradient, but not always those of about 10%.", "At Zn1, Zn2 and Sn, a coarser mesh of k-points may change the gradient by up to a quarter, or by 0.04 × 10²¹ V/m² where it is small.", "Where the asymmetry is near 1, Vzz's sign and axis say little."]}, "run_times": {"this_property": ["r²SCAN+rVV10 single point with electric field gradients, 2 runs (12 atoms): 29 s (294 k-points) and 47 s (576 k-points) on 16 vCPUs (AMD EPYC).", "r²SCAN+rVV10 single point (12 atoms, 294 k-points): 46 s on 16 vCPUs (AMD EPYC).", "Together these used 33 vCPU-minutes."]}}